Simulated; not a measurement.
{"formula": "NiP3", "space_group": "Im-3", "property": "electron–phonon coupling and superconductivity", "method": {"name": "Harmonic phonons and their coupling to the electrons by linear response in r²SCAN, without spin–orbit coupling, and then the isotropic Eliashberg equations, with an assumed μ* of 0.13, the conventional value (arXiv:cond-mat/9604124), which we take at the phonons' root mean square energy", "program": "dft", "known_error": "In our tests on 39 superconductors it gave 0.3 to 5.5 times the measured transition temperature, and typically 1.3 times, on 20 its λ was typically 1.5 times the value inferred from experiment, and a few metals that hardly superconduct, or don't, got transitions of up to 12 K."}, "notes": ["The mesh of phonons stands for a supercell 14 Å wide. The electrons' smearing of 0.4 eV, with which the phonons were calculated, can hide a weak charge-density wave. For the sums over the Fermi surface, the phonons and their coupling were interpolated onto a much denser mesh.", "In our test, V and two compounds of Ni got three to five times their measured transitions, and other crystals that are rich in V, Cr or Ni may too.", "Our own script gets the gap at 0 K, which is Δ and not 2Δ, from the isotropic transition by Mitrović's fit, the coherence length from that gap, and the penetration depth from λ and the plasma energy, as means over directions for a crystal without defects."], "caution": "Some of these results are doubtful; see the notes after them.", "structure": {"cell": {"a": 7.796}, "sites": [["Ni", "8c", 0.25, 0.25, 0.25], ["P", "24g", 0, 0.1425, 0.3558]], "relaxed_in": "r²SCAN", "starting_structure": "a measured one from the Crystallography Open Database"}, "values": {"electron_phonon_coupling_lambda": 0.57, "lambda_by_the_element_that_moves": {"Ni": 0.12, "P": 0.45}, "three_lowest_branches_share_of_lambda_percent": 6, "most_strongly_coupled_share_of_the_zone_that_gives_half_of_lambda_percent": 46, "superconducting_temperature_K": 4.8, "superconducting_temperature_at_other_mu_star_K": {"0.10": 7.3, "0.16": 2.8}, "superconducting_temperature_anisotropic_K": 5.2, "superconducting_temperature_by_mcmillans_formula_K": 5.3, "superconducting_temperature_by_allen_and_dynes_formula_K": 5.4, "superconducting_gap_meV": 0.73, "gap_spread_percent": 35, "london_penetration_depth_nm": 91, "coherence_length_nm": 53, "sommerfeld_coefficient_with_phonon_enhancement_mJ_per_K2_per_mol_of_formula_units": 7.4, "states_of_both_spins_at_fermi_level_per_eV_per_atom": 0.5, "plasma_energy_eV": 2.7, "root_mean_square_fermi_speed_1e6_m_per_s": 0.29, "coupling_weighted_logarithmic_mean_phonon_energy_meV": 35, "coupling_weighted_root_mean_square_phonon_energy_meV": 39, "lambda_times_mean_square_phonon_energy_meV2": 880, "phonon_energy_below_which_half_of_lambda_lies_meV": 39, "highest_phonon_energy_meV": 55}, "ground_state": {"method": "r²SCAN", "program": "dft", "energy_above_hull_meV_per_atom": 0, "magnetic_order": "none"}, "notes_on_the_results": {"notes": ["Those differ slightly, which adds to the error of any difference between the runs, and can by itself fail a check.", "The anisotropic transition temperature is from equations that let the gap vary over the Fermi surface, and follow the density of states away from the Fermi level. At a quarter of that temperature, the middle 90% of the states at the Fermi level have gaps of 0.60 to 0.87 meV, a spread of 35% of their mean.", "With an eighth of the points on the mesh for the Fermi surface, λ comes out 4% lower, and the transition 0.8 K lower. The density of states on the mesh for the Fermi surface is 8% above the converged one, so λ is probably about as much too high. The figure that is given for the states at the Fermi level is the converged one, and not the mesh's. There were 2 runs, in which the phonons' mesh, the k-points and the Fermi surface's mesh stood for supercells of the following widths. At 14, 27 and 81 Å, the Fermi surface wasn't well resolved, and λ was 0.47. The run at 14, 27 and 108 Å gave this result. The phonons' own mesh wasn't refined."]}, "run_times": {"this_property": ["r²SCAN single point, 2 runs (16 atoms): 5 s (32 k-points) and 23 s (8×8×8 k-mesh) on 4 vCPUs (Intel Xeon).", "r²SCAN relaxation (16 atoms, 6×6×6 k-mesh, 2 steps): 4 s on 16 vCPUs (AMD EPYC).", "r²SCAN DFPT electron–phonon coupling with its ground state, Boltzmann resistivity and Eliashberg equations (16 atoms, 4×4×4 k-mesh, 2×2×2 q-mesh, 12×12×12 fine k- and q-mesh): 53 min on 60 vCPUs (AMD EPYC).", "r²SCAN DFPT electron–phonon coupling with its ground state, Boltzmann resistivity and Eliashberg equations (16 atoms, 4×4×4 k-mesh, 2×2×2 q-mesh, 16×16×16 fine k- and q-mesh): 15 min on 60 vCPUs (AMD EPYC).", "Together these used 68 vCPU-hours."]}}